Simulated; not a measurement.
{"formula": "Rb2Zn3ScF12", "space_group": "R-3m", "property": "electric field gradients and quadrupole couplings", "method": {"name": "r²SCAN", "program": "dft", "known_error": "In our tests on 74 crystals, 83 quadrupole couplings of various elements lay typically 10% from the measured ones, and within 25% four times in five, though small ones can be far off."}, "notes": ["The gradients are for atoms at rest. Vzz is the tensor's principal value of largest size. A coupling is the size of eQVzz/h, for the isotope's tabulated quadrupole moment Q (Stone, IAEA, INDC(NDS)-0833, 2021). A site's number counts its element's sites in the structure's order."], "caution": "Some of these results are doubtful; see the notes after them.", "structure": {"cell": {"a": 7.232, "c": 18.575}, "sites": [["Rb", "6c", 0, 0, 0.3846], ["Zn", "9d", 0.5, 0, 0.5], ["Sc", "3a", 0, 0, 0], ["F", "18h", 0.1311, 0.8689, 0.1846], ["F", "18h", 0.135, 0.865, 0.9411]], "relaxed_in": "r²SCAN", "starting_structure": "a calculated one from the Alexandria database"}, "values": {"sites": {"Rb": {"Vzz_1e21_V_per_m2": -0.03}, "Zn": {"Vzz_1e21_V_per_m2": -3.55, "asymmetry": 0.36, "isotope": "67Zn", "quadrupole_coupling_size_MHz": 10.5, "highest_NQR_line_MHz": 3.07}, "Sc": {"Vzz_1e21_V_per_m2": 1.67, "asymmetry": 0.0, "Vzz_axis": "along c", "isotope": "45Sc", "quadrupole_coupling_size_MHz": 8.87, "highest_NQR_line_MHz": 1.9}, "F1": {"Vzz_1e21_V_per_m2": 14.0, "asymmetry": 0.27}, "F2": {"Vzz_1e21_V_per_m2": 4.76, "asymmetry": 0.47}}}, "ground_state": {"method": "r²SCAN", "program": "dft", "energy_above_hull_meV_per_atom": 10, "magnetic_order": "none"}, "notes_on_the_results": {"notes": ["At Rb, Zn, F1 and F2, a coarser mesh of k-points may change the gradient by up to a quarter, or by 0.04 × 10²¹ V/m² where it is small.", "At Rb the asymmetry comes out as 0.00, and 87Rb's coupling and highest NQR line as 0.111 and 0.055 MHz. Only Vzz is given as a value, and it shows only that the gradient is near zero, since in a metal so small a one may be mostly the k-mesh's noise.", "The remaining notes are on the crystal's structure and ground state.", "The ground state's Fermi level lies about 0.4 eV below a gap of about 5.5 eV, with 1 hole between them for every 18 atoms.", "By the formula's charges, its anions' p bands have holes, which r²SCAN tends to spread too far. A real crystal would probably trap those, on single anions or between two, and so have a gap."]}, "run_times": {"this_property": ["r²SCAN single point with electric field gradients, 2 runs (18 atoms): 8 s (9×9×9 k-mesh) and 10 s (7×7×7 k-mesh) on 16 vCPUs."]}}